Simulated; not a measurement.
{"case": "P in place of Ge or Si at the interface of NiSi₀.₅Ge₀.₅(010) on Si₀.₅Ge₀.₅(001)", "method": "The results below are calculated by density functional theory, and not measured. Each follows the name of its functional. The learned potential PET-MAD relaxed 338 starting structures. From its lowest and displacements of the best, r²SCAN in our DFT code (PAW, 500 eV, Gaussian smearing of 0.1 eV) relaxed 25 to 0.02 eV/Å on a shifted 3×3 k-mesh, and gave the listed sites' values on 5×5. The slab has a dipole correction. Its two ends are held, at the distance that PET-MAD's relaxation or else the clean cell gave, unless r²SCAN's stress across it was over 0.3 GPa and so reset that. HSE06, also in our DFT code, ran on the whole cell at r²SCAN's structures. Its value is its difference from r²SCAN on 3×3, added to r²SCAN's. Taking that on 2×2 instead moves the energies and shifts that are given by up to 0.01 eV. For 4 of HSE06's sites our DFT code warned that a state with a gap or unpaired electrons might lie lower, which wasn't pursued. Band edges are the bulk crystal's in the same functional, placed in the cell by the potential at its atoms. For the lower density, only each region's lowest site, and any undistorted rival of a distorted one, were relaxed again by r²SCAN in a wider cell, with spin where they had it and values on 3×3. The meshes leave a change of under about 0.03 eV between the densities unresolved. A site has spin only where a moment is given. Nothing has spin–orbit coupling.", "check_against_measurements": "This method failed its check against measurements: r²SCAN missed 14 segregation and partition energies at silicides and germanides by 0.46 eV (root mean square), against 0.28 eV for guessing zero, though nearly all of those rest on one study each and about half weren't at equilibrium. Its shifts at the lowest site missed 22 measured changes in the effective barrier, mostly at unknown densities of dopant, by 0.26 eV, against 0.29 eV for guessing no change, and had the right sign for only 11 of the 15 that were 0.1 eV or more. No measurement tested the segregation energy from the semiconductor's interior, which site is lowest, the barriers themselves, or any value in HSE06 or at the lower density.", "numerical_checks": "In 24 cases at contacts, r²SCAN single points in VASP came within 0.08 eV of our DFT code's for one segregation energy each and any shift, and a finer k-mesh moved those by up to 0.04 eV. A longer search found no lower site for that energy but for a form of Se in Si that only a dense sheet can take. A slab thinner by a fifth moved four dopants' energies at one contact by up to 0.07 eV from the semiconductor's interior and 0.13 eV from the metal's.", "limits": "This is one ordered interface at 0 K, with one dopant atom in each cell. It has no steps, dislocations, vacancies, clusters or second phases, which can dominate a real sample, and nothing tests whether so much of the dopant would dissolve.", "interface": "Calculated figures here are r²SCAN's, unless another method is named. NiSi₀.₅Ge₀.₅ (MnP type, with a = 5.21, b = 3.38 and c = 5.72 Å before straining) is laid with its (010) face on Si₀.₅Ge₀.₅(001), and its [1 0 0] direction along the semiconductor's [1 0 0]. The semiconductor has r²SCAN's own lattice, and the contact is strained to fit it, by +6.4% along that direction and −3.0% across it. This orientation was picked because it fits a small cell, and needn't be the one in which a real film grows. The SiGe is an ordered stand-in for the random alloy, in which every atom has two Si and two Ge neighbours. The contact's Si and Ge are ordered too. The Si₀.₅Ge₀.₅ ends in a plane of 2 Ge and 2 Si. The next plane has 2 Si, and the one over it 4 Ni, 2 Si and 2 Ge. At the interface, 2 Si lie off the contact's own sites, and are counted with it. The bonds from the semiconductor to the contact, up to 1.2 times the sum of the covalent radii, are 4 Si–Ni of 2.39 to 2.43 Å, 2 Ge–Si of 2.46 Å, 2 Ge–Ni of 2.46 Å and 2 Si–Si of 2.36 to 2.37 Å. The slab has 29 Å of the semiconductor under 16 Å of the contact. The contact's far face is held on the strained crystal's sites, and is bare. Hydrogen closes every bond of the semiconductor's far face. The learned potential PET-MAD searched over where each crystal ends and how the two lie, with single atoms of Ni and Si added or removed, and r²SCAN relaxed 10 of its lowest structures. The lowest of those was taken. Short anneals with that potential then found no lower arrangement of the same atoms. The search may have missed a lower structure, and kept only abrupt ones, so any mixing or further reaction of the two crystals is left out. The structure wasn't compared with a measured one.", "definitions": "The segregation energy is that of the cell with P on the lowest site found at the interface, less that with it on the lowest found in one side's interior, both in place of Ge or Si. It is negative where the dopant prefers the interface, which reaches from about 3.8 Å under the boundary to 4.1 Å over it. The boundary is the height at which Si₀.₅Ge₀.₅, below, meets NiSi₀.₅Ge₀.₅. The energies in sites count from that lowest site at the interface. Every cell is neutral and has one dopant, so in an interior too the dopants form a sheet. Its carriers can pass to the other side, 1 to 2 nm away, so that reference isn't a bulk crystal's at a set Fermi level. The shift is the doped cell's barrier for electrons less the clean cell's, from the electrostatic potential at the deep atoms of each side, so that it includes any band bending in the first 1 to 2 nm. The barrier for holes changes by as much the other way. A barrier lies between the Fermi level and a band edge of bulk Si₀.₅Ge₀.₅, and is negative where the Fermi level is in that band. P was also tried in place of Ni or as an interstitial, with DFT only where the potential put that near the lowest. Sites that replace different atoms are compared at the chemical potentials that the crystals Si, Ge and Ni₂SiGe set.", "warnings": ["Some of these results are doubtful; see the notes after them."], "dopant_density_in_1e14_per_cm2": 1.62, "segregation_energy_eV": {"from the interior of Si₀.₅Ge₀.₅": {"r2SCAN": -1.07, "HSE06": -1.07}, "from the interior of NiSi₀.₅Ge₀.₅": {"r2SCAN": -0.32, "HSE06": -0.32}}, "electron_barrier_shift_eV": {"r2SCAN": -0.02, "HSE06": -0.02}, "lowest_site_at_the_interface": {"relaxed_in": "r2SCAN", "place": "the second atomic layer of NiSi₀.₅Ge₀.₅", "sort": "in place of Ge", "height_over_the_boundary_A": 1.8, "neighbours": "4 Ni at 2.21 to 2.29 Å and 1 Si at 2.22 Å", "replaces_atom": 103}, "partition_energy_eV": {"inside NiSi₀.₅Ge₀.₅ less inside Si₀.₅Ge₀.₅": {"r2SCAN": -0.76, "HSE06": -0.74}}, "barriers_eV": {"r2SCAN": {"clean": {"for electrons": 0.54, "for holes": 0.06}, "doped": {"for electrons": 0.52, "for holes": 0.08}}, "HSE06": {"clean": {"for electrons": 0.73, "for holes": 0.19}, "doped": {"for electrons": 0.71, "for holes": 0.21}}}, "at_a_lower_density_in_r2SCAN": {"dopant_density_in_1e14_per_cm2": 0.81, "segregation_energy_eV": {"from the interior of Si₀.₅Ge₀.₅": -0.99, "from the interior of NiSi₀.₅Ge₀.₅": -0.35}, "electron_barrier_shift_eV": -0.01, "neighbours_at_the_interface": "4 Ni at 2.20 to 2.29 Å and 1 Si at 2.22 Å"}, "sites": [{"relaxed_in": "r2SCAN", "place": "the interior of Si₀.₅Ge₀.₅", "sort": "in place of Si", "height_over_the_boundary_A": -15.7, "neighbours": "2 Si at 2.36 Å and 2 Ge at 2.44 Å", "replaces_atom": 44, "counts_as_the_interface": false, "energy_eV": {"r2SCAN": 1.16}, "raises_the_upper_ends_levels_against_the_lowers_by_eV": {"r2SCAN": 0.7}}, {"relaxed_in": "r2SCAN", "place": "the interior of Si₀.₅Ge₀.₅", "sort": "in place of Ge", "height_over_the_boundary_A": -15.7, "neighbours": "2 Si at 2.36 Å and 2 Ge at 2.44 Å", "replaces_atom": 46, "counts_as_the_interface": false, "energy_eV": {"r2SCAN": 1.07, "HSE06": 1.07}, "raises_the_upper_ends_levels_against_the_lowers_by_eV": {"r2SCAN": 0.68}}, {"relaxed_in": "r2SCAN", "place": "the seventh atomic layer of Si₀.₅Ge₀.₅", "sort": "in place of Ge", "height_over_the_boundary_A": -8.7, "neighbours": "2 Si at 2.35 to 2.36 Å and 2 Ge at 2.44 Å", "replaces_atom": 56, "counts_as_the_interface": false, "energy_eV": {"r2SCAN": 0.96}, "raises_the_upper_ends_levels_against_the_lowers_by_eV": {"r2SCAN": 0.6}}, {"relaxed_in": "r2SCAN", "place": "the third atomic layer of Si₀.₅Ge₀.₅", "sort": "in place of Si", "height_over_the_boundary_A": -3.2, "neighbours": "2 Si at 2.33 to 2.35 Å and 2 Ge at 2.44 to 2.45 Å", "replaces_atom": 79, "counts_as_the_interface": true, "energy_eV": {"r2SCAN": 0.57, "HSE06": 0.46}, "electron_barrier_shift_eV": {"r2SCAN": -0.51, "HSE06": -0.63}}, {"relaxed_in": "r2SCAN", "place": "the second atomic layer of Si₀.₅Ge₀.₅", "sort": "in place of Si", "height_over_the_boundary_A": -1.8, "neighbours": "2 Si at 2.33 to 2.38 Å and 2 Ge at 2.41 to 2.48 Å", "replaces_atom": 80, "counts_as_the_interface": true, "energy_eV": {"r2SCAN": 0.44}, "electron_barrier_shift_eV": {"r2SCAN": -0.32}}, {"relaxed_in": "r2SCAN", "place": "the first atomic layer of Si₀.₅Ge₀.₅", "sort": "in place of Ge", "height_over_the_boundary_A": -0.4, "neighbours": "2 Si at 2.30 to 2.34 Å, 1 Ni at 2.42 Å and 1 Ge at 2.43 Å", "replaces_atom": 83, "counts_as_the_interface": true, "energy_eV": {"r2SCAN": 0.45}, "electron_barrier_shift_eV": {"r2SCAN": -0.14}}, {"relaxed_in": "r2SCAN", "place": "the first atomic layer of NiSi₀.₅Ge₀.₅", "sort": "in place of Si", "height_over_the_boundary_A": 0.4, "neighbours": "2 Ge at 2.32 to 2.50 Å, 1 Ni at 2.32 Å and 2 Si at 2.34 to 2.36 Å", "replaces_atom": 129, "counts_as_the_interface": true, "energy_eV": {"r2SCAN": 0.24}, "electron_barrier_shift_eV": {"r2SCAN": -0.06}}, {"relaxed_in": "r2SCAN", "place": "the second atomic layer of NiSi₀.₅Ge₀.₅", "sort": "in place of Ge", "height_over_the_boundary_A": 1.8, "neighbours": "4 Ni at 2.21 to 2.29 Å and 1 Si at 2.22 Å", "replaces_atom": 103, "counts_as_the_interface": true, "energy_eV": {"r2SCAN": 0.0, "HSE06": 0.0}, "electron_barrier_shift_eV": {"r2SCAN": -0.02, "HSE06": -0.02}}, {"relaxed_in": "r2SCAN", "place": "the third atomic layer of NiSi₀.₅Ge₀.₅", "sort": "in place of Ge", "height_over_the_boundary_A": 3.2, "neighbours": "6 Ni at 2.20 to 2.50 Å", "replaces_atom": 101, "counts_as_the_interface": true, "energy_eV": {"r2SCAN": 0.4}, "electron_barrier_shift_eV": {"r2SCAN": -0.03}}, {"relaxed_in": "r2SCAN", "place": "the interior of NiSi₀.₅Ge₀.₅", "sort": "in place of Ge", "height_over_the_boundary_A": 8.2, "neighbours": "6 Ni at 2.23 to 2.39 Å", "replaces_atom": 138, "counts_as_the_interface": false, "energy_eV": {"r2SCAN": 0.37}}, {"relaxed_in": "r2SCAN", "place": "the interior of NiSi₀.₅Ge₀.₅", "sort": "in place of Ge", "height_over_the_boundary_A": 9.9, "neighbours": "6 Ni at 2.22 to 2.40 Å", "replaces_atom": 136, "counts_as_the_interface": false, "energy_eV": {"r2SCAN": 0.32, "HSE06": 0.32}}], "change_in_an_electrons_potential_energy": {"about": "In r²SCAN, with the dopant on that lowest site: the median over the other atoms in slices of 4 Å, against the deep atoms of Si₀.₅Ge₀.₅.", "height_over_the_boundary_A": [-29, -25, -22, -19, -14, -10, -6, -2, 2, 6, 10, 14, 16], "eV": [0.0, 0.0, 0.0, 0.0, 0.0, 0.0, 0.0, 0.01, -0.02, 0.01, 0.02, 0.02, 0.02]}, "structures": {"about": "Cartesian positions in Å, both relaxed in r²SCAN. The doped one has the lowest site at the interface, and began from PET-MAD's relaxed structure. Atoms count from 1.", "cell": [[5.5488, 5.5488, 0.0], [-5.5488, 5.5488, 0.0], [0.0, 0.0, 60.2938]], "boundary_z": 37.36, "held_atoms": [1, 2, 3, 5, 17, 18, 19, 21, 33, 34, 35, 36, 37, 38, 39, 40, 147, 148, 149, 150, 151, 152, 153, 154, 171, 172, 173, 174, 175, 176, 177, 178], "clean": ["Si -1.590 3.885 7.855", "Ge 1.138 6.714 7.809", "Si -0.009 8.303 9.163", "Si -1.347 6.919 10.535", "Ge -2.717 5.565 9.111", "Ge -4.166 4.169 10.511", "Si -0.037 11.057 11.913", "Si -1.368 9.674 13.301", "Ge -2.756 8.297 11.906", "Ge 1.344 1.359 13.294", "Si -0.036 2.744 14.689", "Si 4.181 6.907 16.076", "Ge 2.797 5.523 14.682", "Ge 1.349 4.136 16.073", "Si -0.036 5.521 17.464", "Ge -2.752 2.748 17.463", "Si -1.590 9.435 7.854", "Ge 1.139 1.164 7.810", "Si -0.009 2.753 9.164", "Si -1.348 1.370 10.536", "Ge 2.831 5.565 9.110", "Ge 1.383 4.169 10.510", "Si -0.037 5.508 11.912", "Si -1.368 4.126 13.301", "Ge 2.793 8.297 11.907", "Ge 1.344 6.908 13.294", "Si -0.036 8.292 14.689", "Si -1.368 6.907 16.076", "Ge -2.752 5.523 14.682", "Ge 1.349 9.684 16.073", "Si 5.512 5.521 17.464", "Ge -2.752 8.297 17.463", "H -2.657 2.882 7.624", "H -1.137 4.275 6.495", "H 0.102 5.608 7.579", "H 1.543 7.179 6.412", "H -2.655 8.431 7.624", "H -1.137 9.824 6.493", "H -5.445 5.607 7.578", "H 1.546 1.631 6.413", "Si -1.367 4.136 18.853", "Ge 1.347 6.911 18.852", "Si -0.037 8.299 20.242", "Si -1.368 6.912 21.629", "Ge -2.753 5.524 20.241", "Ge 1.348 9.687 21.631", "Si 5.511 5.527 23.019", "Si -1.368 9.689 24.408", "Ge -2.752 8.299 23.020", "Ge 1.347 1.365 24.409", "Si -0.036 2.755 25.797", "Si -1.370 1.367 27.179", "Ge 2.793 5.524 25.797", "Ge 1.348 4.139 27.194", "Si -0.043 5.535 28.571", "Ge -2.749 2.747 28.579", "Si -1.367 9.684 18.853", "Ge 1.347 1.362 18.852", "Si -0.037 2.750 20.242", "Si -1.368 1.363 21.629", "Ge 2.796 5.524 20.241", "Ge 1.348 4.138 21.631", "Si -0.038 5.527 23.019", "Si -1.368 4.140 24.408", "Ge -2.752 2.750 23.020", "Ge 1.347 6.914 24.409", "Si -0.036 8.304 25.797", "Si -1.370 6.916 27.179", "Ge -2.756 5.525 25.797", "Ge 1.348 9.688 27.194", "Si 5.505 5.535 28.571", "Ge -2.749 8.296 28.579", "Si -1.367 4.146 29.961", "Ge 1.342 6.914 29.967", "Si -0.027 8.324 31.353", "Si -1.376 6.922 32.689", "Ge -2.772 5.510 31.353", "Ge 1.355 9.680 32.797", "Si 5.473 5.579 34.106", "Si -1.346 9.719 35.506", "Ge -2.712 8.254 34.162", "Ge 1.330 1.344 35.553", "Ge 2.514 5.207 36.939", "Si -1.367 9.695 29.961", "Ge 1.342 1.365 29.967", "Si -0.027 2.775 31.354", "Si -1.376 1.373 32.690", "Ge 2.777 5.510 31.353", "Ge 1.355 4.131 32.797", "Si -0.076 5.579 34.106", "Si -1.345 4.170 35.506", "Ge -2.712 2.705 34.162", "Ge 1.329 6.893 35.553", "Si 0.126 8.510 36.950", "Ge -3.035 5.207 36.939", "Ni 1.538 3.788 38.689", "Ni -1.284 6.700 40.695", "Ni 1.530 6.017 40.665", "Ni -1.062 8.659 39.070", "Si -2.990 7.413 39.230", "Ge 3.211 4.427 40.534", "Si 0.555 8.156 40.624", "Ge -0.123 5.308 39.091", "Ni 1.555 3.832 42.319", "Ni -1.299 6.717 43.904", "Ni 1.560 6.010 43.958", "Ni -1.167 8.699 42.245", "Si -2.988 7.287 42.316", "Ge 3.292 4.428 43.939", "Si 0.515 8.112 43.940", "Ge -0.180 5.383 42.304", "Ni 1.538 9.337 38.689", "Ni 4.265 6.700 40.695", "Ni -4.019 6.016 40.665", "Ni -1.062 3.110 39.070", "Si 2.559 7.413 39.230", "Ge -2.337 4.427 40.534", "Si 0.555 2.607 40.624", "Ge -0.123 10.857 39.092", "Ni 1.555 9.380 42.319", "Ni 4.250 6.717 43.904", "Ni -3.989 6.010 43.958", "Ni -1.167 3.150 42.245", "Si 2.561 7.287 42.317", "Ge -2.257 4.428 43.939", "Si 0.515 2.564 43.940", "Ge 5.369 5.383 42.304", "Si 0.126 2.961 36.950", "Si -1.284 6.764 37.699", "Si 4.265 6.764 37.699", "Ni 1.523 3.834 45.580", "Ni -1.302 6.710 47.252", "Ni 1.559 6.010 47.202", "Ni -1.153 8.676 45.592", "Si -2.967 7.288 45.583", "Ge 3.282 4.439 47.228", "Si 0.526 8.109 47.226", "Ge -0.205 5.415 45.582", "Ni 1.542 3.829 48.861", "Ni -1.299 6.710 50.478", "Ni 1.558 6.006 50.496", "Ni -1.157 8.685 48.873", "Si -2.993 7.278 48.860", "Ge 3.280 4.440 50.534", "Si 0.532 8.105 50.523", "Ge -0.179 5.393 48.862", "Ni 1.543 3.827 52.151", "Ni -1.289 6.707 53.794", "Ni 1.575 6.005 53.794", "Ni -1.142 8.674 52.151", "Si -2.969 7.275 52.151", "Ge 3.293 4.431 53.794", "Si 0.537 8.106 53.794", "Ge -0.176 5.402 52.151", "Ni 1.523 9.382 45.580", "Ni 4.247 6.710 47.252", "Ni -3.990 6.010 47.202", "Ni -1.153 3.127 45.592", "Si 2.582 7.288 45.583", "Ge -2.267 4.439 47.228", "Si 0.526 2.560 47.226", "Ge 5.344 5.415 45.582", "Ni 1.542 9.377 48.861", "Ni 4.250 6.710 50.478", "Ni -3.991 6.006 50.496", "Ni -1.157 3.136 48.873", "Si 2.555 7.278 48.860", "Ge -2.269 4.440 50.534", "Si 0.532 2.556 50.523", "Ge 5.370 5.393 48.862", "Ni 1.543 9.376 52.151", "Ni 4.260 6.707 53.794", "Ni -3.974 6.005 53.794", "Ni -1.142 3.126 52.151", "Si 2.580 7.275 52.151", "Ge -2.255 4.431 53.794", "Si 0.537 2.557 53.794", "Ge 5.373 5.402 52.151"], "doped": ["Si -1.590 3.885 7.873", "Ge 1.138 6.714 7.827", "Si -0.009 8.303 9.181", "Si -1.345 6.918 10.554", "Ge -2.717 5.565 9.129", "Ge -4.165 4.168 10.529", "Si -0.035 11.055 11.931", "Si -1.365 9.672 13.320", "Ge -2.753 8.295 11.925", "Ge 1.347 1.357 13.313", "Si -0.032 2.741 14.709", "Si 4.186 6.903 16.096", "Ge 2.801 5.520 14.702", "Ge 1.354 4.132 16.093", "Si -0.030 5.517 17.485", "Ge -2.746 2.745 17.484", "Si -1.590 9.435 7.872", "Ge 1.139 1.164 7.828", "Si -0.009 2.753 9.182", "Si -1.346 1.368 10.554", "Ge 2.831 5.565 9.128", "Ge 1.384 4.168 10.529", "Si -0.034 5.507 11.931", "Si -1.365 4.123 13.320", "Ge 2.795 8.295 11.925", "Ge 1.347 6.905 13.313", "Si -0.032 8.290 14.709", "Si -1.363 6.903 16.096", "Ge -2.748 5.520 14.702", "Ge 1.355 9.681 16.093", "Si 5.519 5.518 17.484", "Ge -2.746 8.294 17.484", "H -2.657 2.882 7.642", "H -1.137 4.275 6.513", "H 0.102 5.608 7.597", "H 1.543 7.179 6.430", "H -2.655 8.431 7.641", "H -1.137 9.824 6.511", "H -5.445 5.607 7.596", "H 1.546 1.631 6.431", "Si -1.360 4.130 18.874", "Ge 1.355 6.906 18.873", "Si -0.028 8.294 20.263", "Si -1.359 6.906 21.651", "Ge -2.745 5.519 20.262", "Ge 1.358 9.681 21.653", "Si 5.522 5.520 23.042", "Si -1.356 9.681 24.432", "Ge -2.741 8.294 23.042", "Ge 1.359 1.358 24.432", "Si -0.022 2.750 25.820", "Si -1.356 1.361 27.201", "Ge 2.806 5.519 25.820", "Ge 1.362 4.133 27.217", "Si -0.026 5.527 28.600", "Ge -2.732 2.741 28.603", "Si -1.360 9.680 18.874", "Ge 1.355 1.357 18.873", "Si -0.028 2.745 20.264", "Si -1.358 1.357 21.652", "Ge 2.805 5.519 20.262", "Ge 1.358 4.132 21.653", "Si -0.027 5.521 23.041", "Si -1.356 4.134 24.430", "Ge -2.741 2.745 23.042", "Ge 1.358 6.907 24.431", "Si -0.022 8.297 25.822", "Si -1.355 6.908 27.206", "Ge -2.741 5.519 25.821", "Ge 1.363 9.681 27.217", "Si 5.521 5.530 28.593", "Ge -2.734 8.291 28.604", "Si -1.350 4.136 29.991", "Ge 1.362 6.908 29.993", "Si -0.008 8.320 31.374", "Si -1.358 6.920 32.709", "Ge -2.756 5.505 31.377", "Ge 1.371 9.675 32.820", "Si 5.497 5.561 34.152", "Si -1.328 9.695 35.553", "Ge -2.691 8.251 34.185", "Ge 1.365 1.337 35.579", "Ge 2.525 5.208 36.958", "Si -1.350 9.690 29.984", "Ge 1.357 1.358 29.990", "Si -0.009 2.762 31.383", "Si -1.352 1.359 32.729", "Ge 2.799 5.505 31.381", "Ge 1.375 4.124 32.819", "Si -0.057 5.575 34.120", "Si -1.331 4.174 35.521", "Ge -2.696 2.704 34.184", "Ge 1.349 6.882 35.565", "Si 0.151 8.469 36.989", "Ge -2.992 5.219 36.977", "Ni 1.447 3.871 38.706", "Ni -1.238 6.668 40.632", "Ni 1.452 6.003 40.589", "Ni -1.039 8.676 39.090", "Si -3.006 7.497 39.238", "Ge 3.207 4.456 40.532", "Si 0.569 8.176 40.633", "P -0.198 5.272 39.173", "Ni 1.548 3.849 42.317", "Ni -1.318 6.722 43.918", "Ni 1.560 6.012 43.960", "Ni -1.168 8.687 42.224", "Si -2.985 7.296 42.310", "Ge 3.290 4.427 43.928", "Si 0.499 8.106 43.947", "Ge -0.195 5.391 42.335", "Ni 1.540 9.356 38.700", "Ni 4.258 6.725 40.669", "Ni -4.009 6.053 40.656", "Ni -1.046 3.196 39.093", "Si 2.560 7.444 39.233", "Ge -2.378 4.427 40.565", "Si 0.549 2.612 40.657", "Ge -0.123 10.871 39.097", "Ni 1.529 9.381 42.343", "Ni 4.239 6.722 43.890", "Ni -3.998 6.016 43.947", "Ni -1.188 3.155 42.234", "Si 2.533 7.270 42.285", "Ge -2.266 4.429 43.940", "Si 0.508 2.571 43.932", "Ge 5.358 5.396 42.287", "Si 0.144 2.957 36.943", "Si -1.227 6.712 37.831", "Si 4.265 6.800 37.731", "Ni 1.520 3.836 45.581", "Ni -1.306 6.712 47.250", "Ni 1.557 6.015 47.201", "Ni -1.165 8.680 45.594", "Si -2.980 7.287 45.585", "Ge 3.278 4.443 47.228", "Si 0.522 8.115 47.223", "Ge -0.209 5.416 45.586", "Ni 1.538 3.830 48.860", "Ni -1.300 6.711 50.478", "Ni 1.556 6.006 50.496", "Ni -1.159 8.687 48.871", "Si -2.995 7.279 48.859", "Ge 3.278 4.440 50.534", "Si 0.530 8.106 50.523", "Ge -0.182 5.395 48.861", "Ni 1.543 3.827 52.151", "Ni -1.289 6.707 53.794", "Ni 1.575 6.005 53.794", "Ni -1.142 8.674 52.151", "Si -2.969 7.275 52.151", "Ge 3.293 4.431 53.794", "Si 0.537 8.106 53.794", "Ge -0.176 5.402 52.151", "Ni 1.513 9.386 45.572", "Ni 4.243 6.713 47.252", "Ni -3.996 6.010 47.204", "Ni -1.155 3.129 45.589", "Si 2.580 7.290 45.582", "Ge -2.273 4.439 47.226", "Si 0.521 2.562 47.226", "Ge 5.334 5.422 45.576", "Ni 1.538 9.380 48.862", "Ni 4.248 6.710 50.479", "Ni -3.992 6.008 50.494", "Ni -1.161 3.137 48.875", "Si 2.552 7.280 48.861", "Ge -2.271 4.441 50.535", "Si 0.530 2.557 50.524", "Ge 5.365 5.395 48.862", "Ni 1.543 9.376 52.151", "Ni 4.260 6.707 53.794", "Ni -3.974 6.005 53.794", "Ni -1.142 3.126 52.151", "Si 2.580 7.275 52.151", "Ge -2.255 4.431 53.794", "Si 0.537 2.557 53.794", "Ge 5.373 5.402 52.151"]}, "notes_on_the_results": {"warnings": ["On some of the other sites r²SCAN's Fermi level reaches a band edge, which limits their shifts.", "In r²SCAN a site about halfway to the interior of Si₀.₅Ge₀.₅ differs from the like site there by −0.11 eV, so that reference depends on its depth or its neighbours."]}, "run_times": ["r²SCAN relaxation in our DFT code, 27 runs (178 atoms): 388 to 914 s each on 16 vCPUs (AMD EPYC).", "search of the dopant's sites with the learned potential PET-MAD (178 atoms): 895 s on 16 vCPUs (AMD EPYC).", "r²SCAN single point in our DFT code, 25 runs (2 to 178 atoms): 5 to 666 s each on 16 vCPUs (AMD EPYC).", "r²SCAN single point in our DFT code, 8 runs (178 to 356 atoms): 237 to 785 s each on 32 vCPUs (AMD EPYC).", "HSE06 single point in our DFT code, 5 runs (178 atoms): 748 to 1,468 s each on 60 vCPUs (Intel Xeon).", "HSE06 single point in our DFT code, 2 runs (2 atoms): 6 to 7 s each on 16 vCPUs (AMD EPYC).", "HSE06 single point in our DFT code, 5 runs (178 atoms): 222 to 262 s each on 32 vCPUs (AMD EPYC).", "r²SCAN relaxation in our DFT code, 5 runs (356 atoms): 300 to 613 s each on 32 vCPUs (AMD EPYC).", "r²SCAN band edges of a bulk crystal in our DFT code, 2 runs (4 atoms): 8 to 9 s each on 16 vCPUs (AMD EPYC).", "HSE06 band edges of a bulk crystal in our DFT code (4 atoms): 20 s on 16 vCPUs (AMD EPYC)."]}